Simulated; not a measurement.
{"formula": "Ge3Ir2S3", "space_group": "R-3", "property": "self-trapping of a carrier as a small polaron", "of": {"carrier": "electron"}, "method": {"name": "r²SCAN supercell at one k-point, searched from several distortions in PBEsol, with the carrier's self-interaction avoided by taking its energy from an orbital of the distorted, neutral cell and its forces from a run with a twentieth of it", "program": "VASP 6.6.1, with our DFT code for the permittivities", "known_error": "In 34 cases in oxides and halides, of which only three were free holes, it agreed with measurement on whether a carrier traps itself."}, "notes": ["Only a few of the crystal's bonds and sites were distorted, so a trap elsewhere isn't ruled out.", "The values leave out spin–orbit coupling.", "The remaining notes are on the crystal's structure and ground state.", "The gap in r²SCAN is typically 20 to 30% too narrow, by our tests."], "values": {"trapping_energy_eV": 0.0}, "structure": {"cell": {"a": 11.768, "c": 14.482}, "sites": [["Ge", "18f", 0.0168, 0.1781, 0.3399], ["Ge", "18f", 0.0588, 0.6, 0.6027], ["Ir", "6c", 0, 0, 0.2482], ["Ir", "18f", 0.0004, 0.4987, 0.7528], ["S", "18f", 0.0251, 0.1881, 0.8348], ["S", "18f", 0.0508, 0.596, 0.0958]], "relaxed_in": "r²SCAN", "starting_structure": "a calculated one from the Open Quantum Materials Database"}, "ground_state": {"method": "r²SCAN", "program": "our DFT code", "energy_above_hull_meV_per_atom": 0, "magnetic_order": "none"}, "notes_on_the_results": {"notes": ["The supercell has 64 atoms, and its images lie 11.8 Å apart. In that cell, at one mean-value k-point, away from Γ, VASP relaxed five starting distortions with PBEsol, in which none bound the electron, and then the likeliest of them with r²SCAN. In r²SCAN, at that k-point, the undistorted cell's lowest empty orbital is 56% on Ir, 25% on Ge and 20% on S, counting only what lies within spheres about the atoms, which would miss much of it if it is s-like.", "No self-trapped electron was found. From the likeliest starting structure it spread too far to count as localised in both functionals, even when the forces that it exerts on the atoms were artificially increased. So the trapping energy is given as 0. A large polaron, wider than the cell, isn't ruled out.", "A starting distortion around a single atom was calculated for Ir and Ge, and for no other element. A lower state may have been missed, since the starting structures covered one of the two sites of Ir."]}, "run_times": {"this_property": ["Our DFT code, r²SCAN DFPT Γ-point phonons, permittivity and Born charges with their ground state (32 atoms, 54 k-points, further k-points of its own for the field's response): 12 s on one H100 GPU."]}}